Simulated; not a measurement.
{"material": "amorphous Zr₇₆La₁₆Hf₈ oxide", "family": "amorphous high-κ oxides", "design": {"base": "Zr", "second": "Hf", "second_percent": 8, "third": "La", "third_percent": 16, "fourth": null, "fourth_percent": 0, "nitrogen": 0}, "nominal_atomic_percent": {"Hf": 2.74, "La": 5.48, "O": 65.75, "Zr": 26.03}, "method": "The learned potential PET-MAD-S 1.6 cooled 6 melts of about 101 atoms (starting temperature 3600 to 4300 K) at 81 to 240 K/ps, with its pressure corrected to DFT's, to 45% of their starting temperature, and then to 300 K in a few ps. r²SCAN+rVV10 then relaxed each glass's atoms and volume at 0 K. Springs kept the hot anions from pairing. So fast a quench leaves more disorder than a real glass has, and the composition may really crystallise or unmix. VASP then calculated the cells in r²SCAN+rVV10 at one k-point, without spin. A learned potential proposes how the ions follow a strain or a field, and directions in which it slides are pinned. That can leave one cell's modulus a fifth too high. The moduli are Voigt's averages, an upper bound. Neighbours are counted within 1.32 times the cation's usual distance to its three nearest anions, and their means are over the cations. The mean bond length averages each kind of bond's median. The formation energy is from the elements' crystals and molecules, with no correction. The electrons' responses are plain r²SCAN's. The spectrum is of independent electrons on a finer mesh, with the empty bands raised by HSE06's shift. Tauc's line is fitted where α is 30,000 to 200,000 per cm, and no gap is given where it ends well below the cells' lowest transitions. The index is at 633 nm, from ε∞ in a finite field, with that spectrum's dispersion.", "check_against_measurements": {"summary": "Against measurements on dense films and bulk glasses of oxides and oxynitrides, this method's mean error, and its root-mean-square error in a change, were: density 1% low and 5% (45 cases); Young's modulus 18% low and 21% (29 cases); index 1% high and 3% (34 cases); dielectric constant κ 3% low and 37% (76 cases); Tauc gap 13% low and 23% (31 cases, and 1 with no value). Over amorphous materials of all sorts, they were 1% high and 2% for 50 bond lengths, and 1% high and 13% for 53 coordination numbers. No formation energy or thermal conductivity was compared.", "properties": {"density": {"bar": "met", "least_change_taken_as_resolved": "12%"}, "Young's modulus": {"bar": "missed, with an error in a change of 21% (23% among films), against a bar of 11% and 64% for predicting no change", "least_change_taken_as_resolved": "26%"}, "refractive index": {"bar": "missed, with an error in a change of 4.1% among films, against a bar of 3.5% and 19% for predicting no change", "least_change_taken_as_resolved": "7%"}, "dielectric constant κ": {"bar": "missed, with an error in a change of 37% (45% among films), against a bar of 15% and 90% for predicting no change", "least_change_taken_as_resolved": "57%"}, "Tauc gap": {"bar": "missed, with an error in a change of 23%, against a bar of 9% and 39% for predicting no change", "least_change_taken_as_resolved": "26%"}, "mean bond length": {"bar": "missed, with an error in a change of 2.7% among films, against a bar of 2% and 22% for predicting no change", "least_change_taken_as_resolved": "4%"}, "mean coordination number": {"bar": "missed, with an error in a change of 13% (15% among films), against a bar of 10% and 69% for predicting no change", "least_change_taken_as_resolved": "17%"}}}, "known_limit": "In the comparison with measurements, five of nine films with much La or Zr had a calculated κ of 1.6 to 1.8 times the measured one, though two of LaLuO₃ had a third too little. So a rise in κ that comes from adding either may not be real.", "density_g_per_cm3": {"mean": 5.93, "standard_error": 0.045, "cells": 6}, "youngs_modulus_gpa": {"mean": 125.526, "standard_error": 4.159, "cells": 6}, "refractive_index": {"mean": 2.163, "standard_error": 0.006, "cells": 4}, "static_dielectric_constant": {"mean": 23.735, "standard_error": 0.825, "cells": 4}, "tauc_gap_ev": {"mean": 5.145, "standard_error": 0.059, "cells": 4}, "mean_coordination": {"mean": 6.567, "standard_error": 0.035, "cells": 6}, "mean_bond_length_angstrom": {"mean": 2.195, "standard_error": 0.003, "cells": 6}, "formation_energy_ev_per_atom": {"mean": -3.694, "standard_error": 0.005, "cells": 6}, "neighbours": {"Hf": {"O": {"number": 6.375, "median_distance_angstrom": 2.111}}, "La": {"O": {"number": 7.853, "median_distance_angstrom": 2.514}}, "O": {"Hf": {"number": 0.256, "median_distance_angstrom": 2.111}, "La": {"number": 0.669, "median_distance_angstrom": 2.514}, "Zr": {"number": 2.499, "median_distance_angstrom": 2.118}}, "Zr": {"O": {"number": 6.31, "median_distance_angstrom": 2.118}}}, "spectrum": {"note": "Near and below the gap it includes the defect states that so fast a quench leaves.", "photon_energy_ev": [4.1, 4.6, 5.1, 5.6, 6.1, 6.6, 7.1, 7.6, 8.1], "epsilon_2": [0.0, 0.0, 0.017, 0.412, 1.628, 3.404, 4.917, 5.629, 5.806]}, "notes_on_the_results": {"remarks": ["1 of the 6 melts showed Bragg peaks at first, and ended amorphous only when cooled again, faster.", "HSE06's highest filled and lowest empty levels at Γ, which may be a defect's, lie 4.89, 5.09, 5.02, 5.24 eV apart in the cells. It puts the six levels on each side of the gap 1.12 eV further apart, on average, than r²SCAN does.", "Tauc's line is fitted to the cells' mean r²SCAN spectrum of independent electrons, raised by that much, where α is 30,000 to 200,000 cm⁻¹. α first reaches 10,000 cm⁻¹ at 5.30 eV and 100,000 cm⁻¹ at 5.90 eV.", "The cells' own indices are 2.157, 2.169, 2.176, 2.149, and those cells' mean density is 5.975 g/cm³."]}, "run_times": ["melt and quench on the learned potential PET-MAD-S 1.6 (with VASP's single points, to correct its pressure), 6 runs (97 to 102 atoms): 5,313 to 10,795 s each on 4 vCPUs (AMD EPYC).", "r²SCAN+rVV10 relaxation in VASP, 6 runs (97 to 102 atoms): 318 to 2,179 s each on 16 vCPUs (AMD EPYC, Intel Xeon).", "r²SCAN response to a field in VASP, 4 runs (97 to 102 atoms): 1,966 to 3,064 s each on 16 vCPUs (AMD EPYC, Intel Xeon).", "r²SCAN response to a field in VASP (again, by damped steps, as the Born charges had missed their sum rule) (102 atoms): 4,430 s on 16 vCPUs (AMD EPYC).", "r²SCAN+rVV10 force constants in VASP, 4 runs (97 to 102 atoms): 673 to 971 s each on 16 vCPUs (AMD EPYC).", "r²SCAN+rVV10 elastic constants in VASP, 6 runs (97 to 102 atoms): 954 to 1,754 s each on 16 vCPUs (AMD EPYC, Intel Xeon).", "HSE06 levels in VASP, 4 runs (97 to 102 atoms): 189 to 1,010 s each on 16 vCPUs (AMD EPYC).", "r²SCAN optical spectrum in VASP, 4 runs (97 to 102 atoms): 680 to 1,266 s each on 16 vCPUs (AMD EPYC, Intel Xeon)."]}